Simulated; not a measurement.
{"formula": "Sc3In3TiSe8", "space_group": "R-3m", "property": "orbital make-up of the electronic states", "method": {"name": "r²SCAN+rVV10, with Löwdin's projections of the states", "program": "our DFT code", "known_error": "In our tests on 61 crystals, our DFT code and VASP agreed within 0.05 eV on a centre and 1 point on a share nine times in ten, but another choice of orbitals often changes a share by 10 to 60% of itself, and typically moves a centre by 0.1 eV, or by 0.3 for an early metal's d and 0.7 for a metal's p."}, "notes": ["Our DFT code projects the states on free atoms' orbitals, made orthogonal by Löwdin's method, and our own script averages over energy, so counts and shares are approximate.", "A shell's centre is the mean energy of the middle 80% of its filled states, over all its element's atoms, and its marks are the means around their 10% and 90% points. Its count includes its share of the bonds, so a formally empty shell has one too.", "Energies are from the Fermi level, and states are counted down to −17 eV. A shell may have gaps between its marks, so its centre is a mean and needn't be a level. Weight in a distant band can pull a mark far out, and the centre too.", "Densities of states are of both spins, and are converged to about 5%, except beside narrow peaks and in dips. Those at the Fermi level are averaged over about 0.1 eV, so beside a steep edge they take in its tail.", "The rest of the states lies in shells that aren't named, such as most elements' outer s, or in no orbital, as between the atoms. Most metals' empty p shells aren't projected on, so their neighbours' counts and shares take in part of that weight.", "The d shell of Sc is wide enough to take in part of the neighbours' states, so its weight in the filled states and at the Fermi level can be too high.", "These states are calculated without spin–orbit coupling, which would split In 5p and Se 4p."], "caution": "The crystal's structure or ground state is in some doubt; see the notes after the results.", "structure": {"cell": {"a": 7.643, "c": 22.529}, "sites": [["Sc", "9d", 0.5, 0, 0.5], ["In", "9e", 0.5, 0, 0], ["Ti", "3b", 0, 0, 0.5], ["Se", "6c", 0, 0, 0.2346], ["Se", "18h", 0.1606, 0.8394, 0.567]], "relaxed_in": "r²SCAN+rVV10", "starting_structure": "a calculated one from the Alexandria database"}, "values": {"filled_shells": {"Sc 3d": {"electrons_per_atom": 1.7, "centre_eV": null, "lower_mark_eV": null, "upper_mark_eV": -1.4}, "In 5s": {"electrons_per_atom": 1.7, "centre_eV": -3.85, "lower_mark_eV": -6.6, "upper_mark_eV": -1.1}, "In 5p": {"electrons_per_atom": 1.1, "centre_eV": null, "lower_mark_eV": null, "upper_mark_eV": -2.9}, "Ti 3d": {"electrons_per_atom": 2.6, "centre_eV": -3.22, "lower_mark_eV": null, "upper_mark_eV": -1.3}, "Se 4p": {"electrons_per_atom": 4.7, "centre_eV": -3.51, "lower_mark_eV": -5.4, "upper_mark_eV": -1.9}}, "states_at_the_fermi_level_per_eV_per_atom": 0.11, "mean_states_per_eV_per_atom_in_ranges_from_the_fermi_level": {"−1.5 to 0 eV": 0.21, "−0.3 to 0 eV": 0.047, "0 to 0.3 eV": 0.45, "0 to 1.5 eV": 0.63}, "shares_at_the_fermi_level_percent": {"Ti 3d": 55, "Sc 3d": 20, "Se 4p": 13, "In 5s": 4, "In 5p": 3, "the rest": 4}, "states_at_the_fermi_level_per_eV_per_atom_of_its_element": {"Sc 3d": 0.1, "In 5s": 0.023, "In 5p": 0.017, "Ti 3d": 0.88, "Se 4p": 0.026}}, "ground_state": {"method": "r²SCAN+rVV10", "program": "our DFT code", "energy_above_hull_meV_per_atom": 50, "magnetic_order": "none"}, "notes_on_the_results": {"notes": ["Part of Sc 3d lies far down, among the s bands, which pull its lower mark down to −9.4 eV, and can pull its centre too, which comes out at −3.41 eV, so neither is given as a value.", "Part of In 5p lies far down, among the s bands, which pull its lower mark down to −13.7 eV, and can pull its centre too, which comes out at −6.12 eV, so neither is given as a value.", "Part of Ti 3d lies far down, among the s bands, which pull its lower mark down to −7.0 eV, so that isn't given as a value.", "Within 1.5 eV of the Fermi level the density of states, per eV and atom and averaged over about 0.1 eV, is highest (1.14) at +1.45 eV. Within 1.5 eV of the Fermi level it is lowest (0.040) at −0.20 eV.", "The remaining notes are on the crystal's structure and ground state.", "The ground state's bands, in r²SCAN+rVV10, touch or overlap only slightly, and that functional can close a real gap."]}, "run_times": {"this_property": ["Our DFT code, r²SCAN+rVV10 single point with density of states (15 atoms, 6×6×6 k-mesh, 11×11×11 k-mesh for the density of states): 51 s on 16 vCPUs (AMD EPYC)."]}}